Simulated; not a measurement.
{"formula": "AgCuHgSnS4", "space_group": "I-4", "property": "Seebeck coefficient against doping and temperature", "of": {"carriers": "holes"}, "method": {"name": "Boltzmann equation at a constant relaxation time, on HSE06's bands with spin–orbit coupling, as our own script fitted them to its levels and r²SCAN's", "program": "The DFT code and BoltzTraP2 26.3.1", "known_error": "In our tests on five undoped semimetals at 300 K, it had the wrong sign in two, and missed the measured coefficients by 8 to 79 μV/K, while it gave another, Fe₂VAl, a false gap of about 1 eV. In later tests with the DFT code on ScAs and WSi₂, whose bands overlap by over 1 eV, it had the right signs, and missed their small coefficients by up to 7 μV/K. In our tests on 16 doped crystals with gaps under 1 eV in r²SCAN, it missed 66 measured coefficients by 20 μV/K in the median, and nine in ten by under 70."}, "notes": ["BoltzTraP2 interpolated the bands from 248 k-points that symmetry leaves distinct, and misses further points near the edges by about 2 meV.", "Each mass is that of one parabolic band with as many holes and the same conductivity or Seebeck coefficient. Those are of the holes alone, and count the undoped crystal's own among them.", "The values without an axis are for grains of all orientations side by side.", "While one sign of carrier conducts, the coefficient depends on how the relaxation time changes with energy, and not on its length. The second set of values has scattering in proportion to the density of states, which in doped crystals missed measurements by more, nearly always falling short, and sometimes had the wrong sign.", "Doping only moves the Fermi level in the static crystal's bands, which is crude at 10²¹ per cm³. Phonon drag and polarons are left out, and whether the crystal can be so doped or so heated isn't calculated.", "The remaining notes are on the crystal's structure and ground state.", "r²SCAN puts Cu's and Ag's filled d levels too high, so such a compound's gap is typically 0.6 to 1.1 eV too narrow, and can close."], "caution": "Some of these results are doubtful; see the notes after them.", "structure": {"cell": {"a": 5.737, "c": 11.142}, "sites": [["Ag", "2a", 0, 0, 0], ["Cu", "2b", 0, 0, 0.5], ["Hg", "2c", 0, 0.5, 0.25], ["Sn", "2d", 0, 0.5, 0.75], ["S", "8g", 0.2199, 0.2426, 0.6176]], "relaxed_in": "r²SCAN", "starting_structure": "a calculated one from the Open Quantum Materials Database"}, "values": {"net_doping_per_cm3": [1e+18, 1e+19, 1e+20, 1e+21], "seebeck_coefficient_microvolt_per_K": {"300 K": [586, 389, 204, 63], "600 K": [677, 483, 288, 116], "900 K": [174, 522, 338, 154]}, "seebeck_coefficient_with_scattering_by_density_of_states_microvolt_per_K": {"300 K": [473, 285, 142, 37], "600 K": [414, 410, 226, 72], "900 K": [-439, 29, 269, 100]}, "seebeck_coefficient_by_axis_microvolt_per_K": {"a": {"300 K": [585, 389, 204, 64], "600 K": [679, 484, 290, 118], "900 K": [182, 525, 341, 158]}, "c": {"300 K": [586, 390, 203, 60], "600 K": [674, 479, 284, 110], "900 K": [158, 516, 332, 147]}}, "conductivity_over_relaxation_time_1e18_per_ohm_m_s": {"300 K": [0.032, 0.33, 3.3, 32], "600 K": [0.032, 0.32, 3.2, 31], "900 K": [0.063, 0.31, 3.0, 28]}, "conductivity_over_relaxation_time_by_axis_1e18_per_ohm_m_s": {"a": {"300 K": [0.032, 0.32, 3.2, 32], "600 K": [0.032, 0.32, 3.2, 31], "900 K": [0.062, 0.31, 3.0, 29]}, "c": {"300 K": [0.033, 0.34, 3.4, 32], "600 K": [0.033, 0.33, 3.3, 30], "900 K": [0.064, 0.31, 3.0, 28]}}, "undoped_seebeck_coefficient_microvolt_per_K": {"600 K": -415, "900 K": -259}, "undoped_seebeck_coefficient_with_scattering_by_density_of_states_microvolt_per_K": {"600 K": -582, "900 K": -374}, "undoped_seebeck_coefficient_by_axis_microvolt_per_K": {"a": {"600 K": -412, "900 K": -256}, "c": {"600 K": -420, "900 K": -265}}, "undoped_conductivity_over_relaxation_time_1e18_per_ohm_m_s": {"600 K": 0.0044, "900 K": 0.086}, "undoped_conductivity_over_relaxation_time_by_axis_1e18_per_ohm_m_s": {"a": {"600 K": 0.0043, "900 K": 0.085}, "c": {"600 K": 0.0046, "900 K": 0.089}}, "undoped_carriers_of_each_sign_per_cm3": {"600 K": 1.9e+16, "900 K": 4.2e+17}, "fermi_level_below_the_valence_band_top_eV": {"300 K": [-0.09, -0.03, 0.04, 0.19], "600 K": [-0.26, -0.14, -0.01, 0.17], "900 K": [-0.44, -0.27, -0.09, 0.14]}, "conductivity_mass_in_electron_masses": {"300 K": [0.87, 0.87, 0.86, 0.88], "600 K": [0.87, 0.87, 0.87, 0.92], "900 K": [0.92, 0.92, 0.93, 0.99]}, "seebeck_mass_in_electron_masses": {"300 K": [2.0, 2.1, 2.1, 2.1], "600 K": [2.1, 2.1, 2.1, 2.1], "900 K": [2.1, 2.1, 2.1, 2.1]}, "highest_power_factor_over_relaxation_time_1e10_W_per_m_K2_s": {"300 K": 16, "600 K": 42, "900 K": 68}, "doping_at_that_power_factor_per_cm3": {"300 K": 3e+20, "600 K": 7e+20, "900 K": 1e+21}, "seebeck_coefficient_at_that_power_factor_microvolt_per_K": {"300 K": 132, "600 K": 143, "900 K": 154}, "gap_of_these_bands_eV": 0.72}, "ground_state": {"method": "r²SCAN", "program": "dft", "energy_above_hull_meV_per_atom": 2, "magnetic_order": "none"}, "notes_on_the_results": {"notes": ["The bands are r²SCAN's, corrected by a fit to HSE06's own levels at 66 k-points. Near the edges the fit misses a point that is left out of it by about 15 meV, on average.", "The bands have a gap of 0.72 eV, against a gap of 0.01 eV in r²SCAN with spin–orbit coupling. HSE06 was made self-consistent on a thin k-mesh, which can widen a narrow gap by about 0.05 eV.", "Within 0.3 eV of their top, the valence bands have maxima at Γ (one valley) and at Γ (one valley, shared by 2 bands, 0.03 eV lower).", "If the real crystal has a gap, even HSE06 may leave it too narrow or closed, since the structure was relaxed without one, which can move the bonds that set it.", "The undoped crystal's own electrons and holes change the coefficient by 10 μV/K or more up to 10¹⁹ per cm³ at 900 K, and the second set's often at heavier doping and lower temperature too. Those values hang on the gap, and on giving electrons and holes the same relaxation time.", "The undoped values hang on the gap, and the coefficient above all on the assumption that electrons and holes have the same relaxation time. At 600 K they hold only for a perfect crystal, since a real one's defects can outnumber so few carriers. At 300 K the gap is too wide for the sums to give them.", "The highest power factor is sought among the dopings of 10¹⁷ to 10²¹ per cm³ that give the coefficient the carriers' own sign, and leave the Fermi level within 0.5 eV of the gap. At 900 K it is still rising at one of those limits."]}, "run_times": {"this_property": ["r²SCAN+SOC single point with band energies, 7 runs (8 atoms, 300 k-points): from 21 s (bands at 18 k-points) to 52 s (bands at 99 k-points) on 16 vCPUs (AMD EPYC), summing to 3.8 min.", "Gaussian-process model of a hybrid's correction to the bands, 5 runs: 2 to 3 s each on 4 vCPUs (AMD EPYC), summing to 12 s.", "HSE06+SOC single point with band energies, 4 runs (8 atoms, 3×3×3 k-mesh, light settings): from 2.1 min (bands at 14 k-points) to 3.3 min (bands at 18 k-points) on 16 vCPUs (AMD EPYC), summing to 9.6 min.", "BoltzTraP2, band interpolation and Boltzmann transport (8 atoms, 10 bands, 248 irreducible k-points): 13 s on 4 vCPUs (AMD EPYC).", "BoltzTraP2, band interpolation and search for valleys (8 atoms, 10 bands, 248 irreducible k-points): 14 s on 4 vCPUs (AMD EPYC).", "Together these used 3.6 vCPU-hours."]}}